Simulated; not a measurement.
{"material": "PtSSe (S–Pt–Se from the bottom) on H-MoTe₂, parallel", "series": ["One layer on H-MoTe₂, parallel, on a common lattice: the upper layer changes", "PtSSe (S–Pt–Se from the bottom) on one layer, parallel, on a common lattice: the lower layer changes"], "method": "Plane-wave PAW DFT in VASP, with static nuclei and a dipole correction, for a free-standing stack. It's relaxed in r²SCAN+rVV10 at 400 eV and 12×12 k-points, and again in each of rev-vdW-DF2, optB86b-vdW and LDA, on that method's own lattice. The layers are strained to one lattice, at which their tensions cancel, so there is no moiré. HSE06-D3(BJ) gives single points on the r²SCAN+rVV10 structures, at 350 eV and 9×9 k-points. Levels are generalised Kohn–Sham ones, on the mesh and the lines of symmetry, or for HSE06 on its mesh and at the main method's edges and valleys. Spin–orbit coupling is left out unless it's named, and starts with spin were tried in r²SCAN+rVV10. Each layer's type of structure is assumed, and it may never have been made in that form. The whole upper layer is shifted along the cell's long diagonal, and at each shift only its mean place in the plane is held. Each stacking keeps its symmetry, which in the hollows is threefold. Barriers and stresses are read from a Fourier series through those energies and slopes. Real bilayers switch by moving their walls, so the barrier gives no coercive field. The FFT grids are set by hand, so that compared runs share them, and VASP warns wherever one is under its accurate size.", "definitions": "In the eclipsed stacking the facing anions lie over each other, and the hollow ones are a third and two thirds of the cell's long diagonal from it. A stacking's letters are its planes' sites from the bottom, with capitals for the anions and a space between layers. Two layers are parallel if the sites run the same way from the first plane of each to its second. The binding energy is against the layers alone on the same lattice, per area of one interface, and a spacing is between the facing planes of atoms. The potential's step is the electrostatic potential in the vacuum above less that below, and so is positive where the dipole points up. An electron's vacuum level is that much higher below than above. The polarisation is the dipole per area, which is ε₀ times the step. The moved electrons are those that cross the middle of a gap as the layers are put together.", "known_errors": ["Against measurements, r²SCAN+rVV10's mean absolute error, as a share of their mean, is 16% for the steps of BN's and four dichalcogenides' parallel stacks of 2 to 6 layers (chiefly Wang et al., arXiv:2108.07659, and Cao et al., arXiv:2407.20303; 14 values, mostly too low; 18% in changes between like cases, with 13 of 16 the right way; mark met); 2.8% for a BN bilayer's steps up to 1.7 GPa (arXiv:2609.30491; 5 values, mostly too high; 13% in changes between like cases, with 10 of 10 the right way; mark met); 6% for the splittings at K between the layers of WSe₂ (2 values; 36% in changes between like cases, with 1 of 1 the right way; mark met); 7% for bilayers' shear modes (10 values, mostly too low; 29% in changes between like cases, with 4 of 4 the right way; mark met); 6% for their breathing modes (7 values, mostly too low; 48% in changes between like cases, with 5 of 5 the right way; mark met); 51% for a shear wall's width in WS₂ (Weston et al., arXiv:1911.12664, who don't define it; 1 value, too high; mark missed); 0.3% for hexagonal layers' lattice constants, against their bulk crystals' (11 values, mostly too high; 2.2% in changes between like cases, with 53 of 53 the right way; mark met); 1.6% for the distances between layers' middles, against their bulk crystals' (13 values, mostly too high; 3.4% in changes between like cases, with 67 of 67 the right way; mark met). The marks are our own, and were set beforehand.", "Barriers and binding energies weren't checked against measurements. In an early sample of these bilayers, the bridge's energy differs from the RPA's by 6% (40 cases, and 30% at worst) in r²SCAN+rVV10, and by 77% (40 cases, mostly above, and 124% at worst) in HSE06-D3(BJ). Neither the RPA nor HSE06-D3(BJ) has its own spacings, on which that energy depends steeply.", "The LDA has no long-range dispersion. Its binding energies in an early sample of bilayers differ from r²SCAN+rVV10's by 34% (144 cases, mostly below, and 50% at worst).", "In an early sample, Quantum ESPRESSO differs from VASP by 7% (47 cases, mostly below, and at worst −9.9 against +1.9 mV) in the step, and 11% (56 cases, mostly below, and 18% at worst) in the bridge's energy. Each such percentage is the sum of the differences' sizes over the sum of the values'. A later case can differ by more than the sample's worst.", "A Janus layer's own step differs between the codes through Quantum ESPRESSO's potentials, which were made for PBE. In one MoSSe layer its step is 11% under VASP's with PseudoDojo's and 5% over with SG15's, while harder potentials move VASP's by under 2%.", "Band edges and gaps weren't checked against measurements. These methods' gaps, HSE06's included, are usually under a free layer's quasiparticle gap."], "layers_from_the_bottom": [{"layer": "H-MoTe₂", "structure": "trigonal prismatic (H)", "r²SCAN+rVV10": {"own_lattice_constant_A": 3.536, "strain_percent": 0.99, "size_of_its_own_step_V": 0.0}}, {"layer": "PtSSe (S–Pt–Se from the bottom)", "structure": "octahedral (T)", "r²SCAN+rVV10": {"own_lattice_constant_A": 3.607, "strain_percent": -0.98, "size_of_its_own_step_V": 0.736}}], "symmetry": "The two hollow stackings aren't related by symmetry, so they can differ in energy, and their dipoles needn't be opposite.", "lattice_constant_A": {"r²SCAN+rVV10": 3.571, "rev-vdW-DF2": 3.573, "optB86b-vdW": 3.569, "LDA": 3.526}, "binding_energy_in_the_lower_hollow_meV_per_A2": {"r²SCAN+rVV10": 22.09, "LDA": 17.91}, "stackings": {"first hollow": {"sites": "AbA BcA", "spacing_A": {"r²SCAN+rVV10": 3.096, "rev-vdW-DF2": 2.943, "optB86b-vdW": 2.954, "LDA": 2.782}, "potential's_step_mV": {"r²SCAN+rVV10": 276.2, "rev-vdW-DF2": 161.5, "optB86b-vdW": 176.9, "LDA": 75.8, "HSE06-D3(BJ)": 401.3}, "upward_force_left_on_the_upper_layer_eV_per_A_per_cell": {"HSE06-D3(BJ)": -0.178}, "electrons_moved_up_1e12_per_cm2": {"r²SCAN+rVV10": [14.66]}, "shear_mode_of_rigid_layers_per_cm": {"r²SCAN+rVV10": 18.9, "rev-vdW-DF2": 21.3, "optB86b-vdW": 21.1, "LDA": 25.0}, "breathing_mode_of_rigid_layers_per_cm": {"r²SCAN+rVV10": 26.0, "rev-vdW-DF2": 28.1, "optB86b-vdW": 27.6, "LDA": 31.4}, "gap_eV": {"r²SCAN+rVV10": 0.671, "rev-vdW-DF2": 0.572, "rev-vdW-DF2 with spin–orbit coupling": 0.444, "optB86b-vdW": 0.583, "LDA": 0.49, "HSE06": 0.966}, "valence_and_conduction_edges_against_the_vacuum_above_eV": {"r²SCAN+rVV10": [-4.844, -4.173], "rev-vdW-DF2": [-4.903, -4.331], "rev-vdW-DF2 with spin–orbit coupling": [-4.807, -4.363], "optB86b-vdW": [-4.858, -4.275], "LDA": [-4.834, -4.344], "HSE06": [-4.85, -3.884]}, "their_places": {"r²SCAN+rVV10": ["K, with 100% and 0% on the layers from the bottom", "0.77 of the way from Γ to K, with 9% and 91% on the layers from the bottom"], "rev-vdW-DF2 with spin–orbit coupling": ["0.17 of the way from Γ to K, with 67% and 33% on the layers from the bottom", "0.77 of the way from Γ to K, with 12% and 88% on the layers from the bottom"], "HSE06": ["K, with 100% and 0% on the layers from the bottom", "0.77 of the way from Γ to K, with 9% and 91% on the layers from the bottom"]}}, "second hollow": {"sites": "AbA CaB", "energy_over_the_first_hollow_meV_per_cell": {"r²SCAN+rVV10": 17.14, "optB86b-vdW": 22.82, "LDA": 35.87, "HSE06-D3(BJ)": 38.57}, "spacing_A": {"r²SCAN+rVV10": 3.218, "rev-vdW-DF2": 3.08, "optB86b-vdW": 3.089, "LDA": 2.956}, "potential's_step_mV": {"r²SCAN+rVV10": 450.9, "rev-vdW-DF2": 352.2, "optB86b-vdW": 363.3, "LDA": 337.3, "HSE06-D3(BJ)": 584.3}, "upward_force_left_on_the_upper_layer_eV_per_A_per_cell": {"HSE06-D3(BJ)": -0.165}, "electrons_moved_up_1e12_per_cm2": {"r²SCAN+rVV10": [8.5]}, "shear_mode_of_rigid_layers_per_cm": {"r²SCAN+rVV10": 15.0, "rev-vdW-DF2": 16.4, "optB86b-vdW": 16.3, "LDA": 18.2}, "breathing_mode_of_rigid_layers_per_cm": {"r²SCAN+rVV10": 25.5, "rev-vdW-DF2": 27.0, "optB86b-vdW": 26.7, "LDA": 28.5}, "gap_eV": {"r²SCAN+rVV10": 0.466, "rev-vdW-DF2": 0.435, "optB86b-vdW": 0.434, "LDA": 0.401, "HSE06": 0.751}, "valence_and_conduction_edges_against_the_vacuum_above_eV": {"r²SCAN+rVV10": [-4.672, -4.206], "rev-vdW-DF2": [-4.804, -4.369], "optB86b-vdW": [-4.744, -4.31], "LDA": [-4.794, -4.393], "HSE06": [-4.665, -3.915]}, "their_places": {"r²SCAN+rVV10": ["K, with 97% and 3% on the layers from the bottom", "0.73 of the way from Γ to K, with 4% and 96% on the layers from the bottom"], "rev-vdW-DF2 with spin–orbit coupling": ["K, with 94% and 6% on the layers from the bottom", "0.73 of the way from Γ to K, with 5% and 95% on the layers from the bottom"], "HSE06": ["K, with 98% and 2% on the layers from the bottom", "0.73 of the way from Γ to K, with 4% and 96% on the layers from the bottom"]}}, "bridge": {"sites": "midway between the hollows", "energy_over_the_first_hollow_meV_per_cell": {"r²SCAN+rVV10": 32.38, "LDA": 54.32, "HSE06-D3(BJ)": 63.41}, "spacing_A": {"r²SCAN+rVV10": 3.3, "LDA": 3.052}, "potential's_step_mV": {"r²SCAN+rVV10": 411.0, "LDA": 269.7, "HSE06-D3(BJ)": 539.1}, "upward_force_left_on_the_upper_layer_eV_per_A_per_cell": {"HSE06-D3(BJ)": -0.154}}, "eclipsed": {"sites": "AbA AbC", "energy_over_the_first_hollow_meV_per_cell": {"r²SCAN+rVV10": 110.11, "optB86b-vdW": 124.11, "LDA": 138.44, "HSE06-D3(BJ)": 214.52}, "spacing_A": {"r²SCAN+rVV10": 3.963, "rev-vdW-DF2": 3.85, "optB86b-vdW": 3.851, "LDA": 3.852}, "potential's_step_mV": {"r²SCAN+rVV10": 581.2, "rev-vdW-DF2": 493.7, "optB86b-vdW": 507.4, "LDA": 489.3, "HSE06-D3(BJ)": 689.4}, "upward_force_left_on_the_upper_layer_eV_per_A_per_cell": {"HSE06-D3(BJ)": -0.115}}}, "sliding_between_the_hollows": {"change_in_the_step_from_the_first_to_the_second_mV": {"r²SCAN+rVV10": 174.7, "rev-vdW-DF2": 190.6, "optB86b-vdW": 186.4, "LDA": 261.5, "HSE06-D3(BJ)": 183.1}, "half_the_change_in_polarisation_pC_per_m": {"r²SCAN+rVV10": 0.773, "rev-vdW-DF2": 0.844, "optB86b-vdW": 0.825, "LDA": 1.158, "HSE06-D3(BJ)": 0.81}, "methods_agree_on_that_change's_sign": "yes", "methods_agree_on_the_lower_hollow": "yes", "barrier_from_the_lower_hollow_meV_per_cell": {"r²SCAN+rVV10": 32.86, "LDA": 55.63}, "barrier_from_the_lower_hollow_meV_per_A2": {"r²SCAN+rVV10": 2.975, "LDA": 5.166}, "barrier_from_the_higher_hollow_meV_per_cell": {"r²SCAN+rVV10": 15.72, "LDA": 19.76}, "largest_shear_stress_out_of_the_lower_hollow_MPa": {"r²SCAN+rVV10": 678.0, "optB86b-vdW": 832.0, "LDA": 1186.0}}, "r²SCAN+rVV10_along_the_long_diagonal": {"shift_from_the_eclipsed_stacking_A": [0.0, 1.031, 2.062, 2.577, 3.093, 3.608, 4.124, 5.155], "energy_meV_per_cell": [110.11, 75.14, 0.0, 17.21, 32.38, 27.32, 17.14, 76.78], "spacing_A": [3.963, 3.626, 3.096, 3.203, 3.3, 3.274, 3.218, 3.651], "potential's_step_mV": [581.2, 488.8, 276.2, 336.0, 411.0, 445.0, 450.9, 515.0]}, "r²SCAN+rVV10_structure_in_the_first_hollow": {"cell_A": [[3.0927, -1.7856, 0.0], [3.0927, 1.7856, 0.0], [0.0, 0.0, 24.0]], "fractional_positions": {"Te": "0.0000 0.0000 0.3066; 0.0000 0.0000 0.4554", "Mo": "0.3333 0.3333 0.3810", "S": "0.3333 0.3333 0.5844", "Pt": "0.6667 0.6667 0.6360", "Se": "0.0000 0.0000 0.6935"}}, "run_times": ["r²SCAN+rVV10 relaxation in VASP, 15 runs (3 to 6 atoms): 45 to 340 s each on 8 vCPUs (AMD EPYC, Intel Xeon).", "r²SCAN+rVV10 relaxation in VASP, 6 runs (6 atoms): 354 to 583 s each on 16 vCPUs (AMD EPYC).", "r²SCAN+rVV10 single point and bands in VASP, 2 runs (6 atoms): 106 to 183 s each on 16 vCPUs (AMD EPYC).", "r²SCAN+rVV10 single points in VASP, 2 runs (6 atoms): 470 to 515 s each on 8 vCPUs (AMD EPYC).", "rev-vdW-DF2 relaxation in VASP, 18 runs (3 to 6 atoms): 22 to 343 s each on 8 vCPUs (AMD EPYC, Intel Xeon).", "rev-vdW-DF2 single point and bands in VASP, 2 runs (6 atoms): 105 to 123 s each on 8 vCPUs (AMD EPYC).", "rev-vdW-DF2 single point and bands with spin–orbit coupling in VASP, 2 runs (6 atoms): 474 to 484 s each on 16 vCPUs (AMD EPYC, Intel Xeon).", "rev-vdW-DF2 single points in VASP, 2 runs (6 atoms): 204 to 265 s each on 8 vCPUs (AMD EPYC).", "optB86b-vdW relaxation in VASP, 18 runs (3 to 6 atoms): 32 to 641 s each on 8 vCPUs (AMD EPYC, Intel Xeon).", "optB86b-vdW single point and bands in VASP, 2 runs (6 atoms): 106 to 187 s each on 8 vCPUs (AMD EPYC).", "optB86b-vdW single points in VASP, 2 runs (6 atoms): 142 to 213 s each on 8 vCPUs (AMD EPYC).", "LDA relaxation in VASP, 18 runs (3 to 6 atoms): 17 to 606 s each on 8 vCPUs (AMD EPYC, Intel Xeon).", "LDA single point and bands in VASP, 2 runs (6 atoms): 55 to 86 s each on 8 vCPUs (AMD EPYC, Intel Xeon).", "LDA single points in VASP, 2 runs (6 atoms): 142 to 191 s each on 8 vCPUs (AMD EPYC).", "HSE06-D3(BJ) single point in VASP, 4 runs (6 atoms): 1,199 to 2,282 s each on 32 vCPUs (AMD EPYC, Intel Xeon).", "r²SCAN+rVV10 single points with spin in VASP, 2 runs (6 atoms): 544 to 547 s each on 8 vCPUs (AMD EPYC, Intel Xeon).", "r²SCAN+rVV10 single points of the layers, together and alone, in VASP, 2 runs (6 atoms): 163 to 239 s each on 8 vCPUs (AMD EPYC)."]}